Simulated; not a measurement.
{"material": "amorphous Hf₀.₆B₀.₄O₁.₈ on GaN", "family": "amorphous insulators on GaN and silicon carbide", "design": {"channel": "GaN", "host": "Hf", "guest": "B", "share": 0.4, "nitrogen": 0}, "what": "one periodic stack of amorphous Hf₀.₆B₀.₄O₁.₈ and GaN(0001), with two interfaces", "formula": "Ga120Hf24B16H18N120O81", "method": "Quenched from the melt with the learned potential PET-MAD, and partly relaxed in r²SCAN with the channel's inner planes held. The barriers use this stack's line-up, HSE06 edges for the channel, and dielectric-dependent PBE0 edges for the vibrating glass. The channel is two mirrored halves, whose backs are capped with hydrogen and face each other across a gap.", "check_against_measurements": {"summary": "Barriers for holes were compared with 18 photoemission values from three groups, mostly of simple oxides on GaN. A change of insulator within one group's values was 0.63 eV off, against 1.03 eV for predicting no change, but among the metal oxides alone it was hardly better than predicting no change. Barriers for electrons failed the same check (1.6 eV off, no better than no change), and oxynitrides, the interface's own dipole and the other properties are unchecked.", "properties": {"barrier for holes": {"bar": "missed, with an error in a change of 0.63 eV, where 0.5 was allowed and predicting no change gives 1.03", "least_change_taken_as_resolved": "0.65 eV"}}, "failed": {"barrier for electrons": "an error in a change of 1.63 eV, against a bar of 0.50 and 1.60 for predicting no change"}}, "known_limit": "Against 12 measured cases on GaN and SiC, ten of this method's conduction edges were within about 0.8 eV, as often high as low. MgO's was about 3 eV too low, and that of an oxide of Al and Ti 1.5 eV too high. So a change in the barrier for electrons between insulators was no better than predicting none.", "caveats": ["By our own rule, a cell is partly crystallised if its cations' strongest Bragg peak is over half a perfect crystal's. Glassy ones have 0.15 to 0.4 of it, and some lie between.", "The hybrid's gaps of these glasses can miss those of real films by about 2 eV either way. Silica's is 9.9 eV against a measured 8.9 (Afanas'ev and Stesmans, 2000), and MgO's barriers on GaN are 2.3 eV for holes and 0.1 for electrons, against a measured 1.2 and 2.8 (Supardan and colleagues, 2019)."], "against_photoemission": "This very pair wasn't compared. In the check's HfO₂ on GaN, the barrier for holes is 0.31 eV above the median of 2 series of measurements (whose values span 1.3 eV). This design may miss by another amount.", "quench_ps": 14.4, "partly_crystallised": false, "strongest_bragg_peak_of_the_cations": 0.192, "barriers_ev": {"electrons": 2.869, "holes": 0.988}, "r2scan_gap_at_one_k_point_ev": 1.911, "largest_force_left_ev_angstrom": 0.085, "structure_from_learned_potential": {"lattice_angstrom": [[9.567, 5.524, 0.0], [-9.567, 5.524, 0.0], [0.0, 0.0, 44.631]], "sites_fractional": [["Ga", 0.9977, 0.4946, 0.6292], ["Ga", 0.1568, 0.8223, 0.6266], ["Ga", 0.9919, 0.9952, 0.6315], ["Ga", 0.1671, 0.3401, 0.6306], ["Ga", 0.3384, 0.6659, 0.6268], ["Ga", 0.3338, 0.1685, 0.626], ["Ga", 0.4987, 0.4947, 0.6287], ["Ga", 0.6632, 0.8393, 0.6283], ["Ga", 0.4893, 0.9926, 0.6269], ["Ga", 0.6641, 0.3286, 0.6286], ["Ga", 0.8329, 0.665, 0.6305], ["Ga", 0.8299, 0.1628, 0.6277], ["N", 0.1669, 0.6613, 0.6144], ["N", 0.3225, 0.9932, 0.6133], ["N", 0.1608, 0.1669, 0.6173], ["N", 0.334, 0.4975, 0.6136], ["N", 0.498, 0.8325, 0.6117], ["N", 0.5009, 0.3329, 0.6123], ["N", 0.6665, 0.669, 0.6172], ["N", 0.8321, 0.9975, 0.6137], ["N", 0.6601, 0.1594, 0.6142], ["N", 0.8336, 0.4993, 0.615], ["N", 0.9952, 0.8318, 0.6145], ["N", 0.9974, 0.3296, 0.6146], ["Ga", 0.1669, 0.6657, 0.5704], ["Ga", 0.3321, 0.9989, 0.5699], ["Ga", 0.1647, 0.1666, 0.5716], ["Ga", 0.3334, 0.4992, 0.5704], ["Ga", 0.5001, 0.8333, 0.5693], ["Ga", 0.5008, 0.3338, 0.5697], ["Ga", 0.6669, 0.6672, 0.5716], ["Ga", 0.8334, 0.9995, 0.5705], ["Ga", 0.6658, 0.1658, 0.5706], ["Ga", 0.8336, 0.5001, 0.5711], ["Ga", 0.9988, 0.8335, 0.5708], ["Ga", 0.0, 0.333, 0.5708], ["N", 0.0, 0.5, 0.5561], ["N", 0.1667, 0.8333, 0.5561], ["N", 0.0, 0.0, 0.5561], ["N", 0.1667, 0.3333, 0.5561], ["N", 0.3333, 0.6667, 0.5561], ["N", 0.3333, 0.1667, 0.5561], ["N", 0.5, 0.5, 0.5561], ["N", 0.6667, 0.8333, 0.5561], ["N", 0.5, 0.0, 0.5561], ["N", 0.6667, 0.3333, 0.5561], ["N", 0.8333, 0.6667, 0.5561], ["N", 0.8333, 0.1667, 0.5561], ["Ga", 0.0, 0.5, 0.5123], ["Ga", 0.1667, 0.8333, 0.5123], ["Ga", 0.0, 0.0, 0.5123], ["Ga", 0.1667, 0.3333, 0.5123], ["Ga", 0.3333, 0.6667, 0.5123], ["Ga", 0.3333, 0.1667, 0.5123], ["Ga", 0.5, 0.5, 0.5123], ["Ga", 0.6667, 0.8333, 0.5123], ["Ga", 0.5, 0.0, 0.5123], ["Ga", 0.6667, 0.3333, 0.5123], ["Ga", 0.8333, 0.6667, 0.5123], ["Ga", 0.8333, 0.1667, 0.5123], ["N", 0.1667, 0.6667, 0.4979], ["N", 0.3333, 1.0, 0.4979], ["N", 0.1667, 0.1667, 0.4979], ["N", 0.3333, 0.5, 0.4979], ["N", 0.5, 0.8333, 0.4979], ["N", 0.5, 0.3333, 0.4979], ["N", 0.6667, 0.6667, 0.4979], ["N", 0.8333, 1.0, 0.4979], ["N", 0.6667, 0.1667, 0.4979], ["N", 0.8333, 0.5, 0.4979], ["N", 0.0, 0.8333, 0.4979], ["N", 1.0, 0.3333, 0.4979], ["Ga", 0.1667, 0.6667, 0.4541], ["Ga", 0.3333, 1.0, 0.4541], ["Ga", 0.1667, 0.1667, 0.4541], ["Ga", 0.3333, 0.5, 0.4541], ["Ga", 0.5, 0.8333, 0.4541], ["Ga", 0.5, 0.3333, 0.4541], ["Ga", 0.6667, 0.6667, 0.4541], ["Ga", 0.8333, 1.0, 0.4541], ["Ga", 0.6667, 0.1667, 0.4541], ["Ga", 0.8333, 0.5, 0.4541], ["Ga", 0.0, 0.8333, 0.4541], ["Ga", 1.0, 0.3333, 0.4541], ["N", 0.0, 0.5, 0.4397], ["N", 0.1667, 0.8333, 0.4397], ["N", 0.0, 0.0, 0.4397], ["N", 0.1667, 0.3333, 0.4397], ["N", 0.3333, 0.6667, 0.4397], ["N", 0.3333, 0.1667, 0.4397], ["N", 0.5, 0.5, 0.4397], ["N", 0.6667, 0.8333, 0.4397], ["N", 0.5, 0.0, 0.4397], ["N", 0.6667, 0.3333, 0.4397], ["N", 0.8333, 0.6667, 0.4397], ["N", 0.8333, 0.1667, 0.4397], ["Ga", 0.0, 0.5, 0.3959], ["Ga", 0.1667, 0.8333, 0.3959], ["Ga", 0.0, 0.0, 0.3959], ["Ga", 0.1667, 0.3333, 0.3959], ["Ga", 0.3333, 0.6667, 0.3959], ["Ga", 0.3333, 0.1667, 0.3959], ["Ga", 0.5, 0.5, 0.3959], ["Ga", 0.6667, 0.8333, 0.3959], ["Ga", 0.5, 0.0, 0.3959], ["Ga", 0.6667, 0.3333, 0.3959], ["Ga", 0.8333, 0.6667, 0.3959], ["Ga", 0.8333, 0.1667, 0.3959], ["N", 0.1667, 0.6667, 0.3815], ["N", 0.3333, 1.0, 0.3815], ["N", 0.1667, 0.1667, 0.3815], ["N", 0.3333, 0.5, 0.3815], ["N", 0.5, 0.8333, 0.3815], ["N", 0.5, 0.3333, 0.3815], ["N", 0.6667, 0.6667, 0.3815], ["N", 0.8333, 1.0, 0.3815], ["N", 0.6667, 0.1667, 0.3815], ["N", 0.8333, 0.5, 0.3815], ["N", 0.0, 0.8333, 0.3815], ["N", 1.0, 0.3333, 0.3815], ["H", 0.3333, 1.0, 0.3587], ["H", 0.1667, 0.1667, 0.3587], ["H", 0.3333, 0.5, 0.3587], ["H", 0.5, 0.8333, 0.3587], ["H", 0.6667, 0.6667, 0.3587], ["H", 0.6667, 0.1667, 0.3587], ["H", 0.8333, 0.5, 0.3587], ["H", 0.0, 0.8333, 0.3587], ["H", 1.0, 0.3333, 0.3587], ["Ga", 0.999, 0.4993, 0.0019], ["Ga", 0.166, 0.8304, 0.9984], ["Ga", 0.0013, 0.0045, 0.0004], ["Ga", 0.1648, 0.333, 0.0014], ["Ga", 0.3248, 0.6597, 0.0005], ["Ga", 0.3293, 0.1649, 0.0035], ["Ga", 0.495, 0.4995, 0.0027], ["Ga", 0.6631, 0.8296, 0.007], ["Ga", 0.4961, 0.0017, 0.9999], ["Ga", 0.6632, 0.3318, 0.0018], ["Ga", 0.8333, 0.6638, 0.9957], ["Ga", 0.8273, 0.1622, 0.9979], ["N", 0.1646, 0.6657, 0.0155], ["N", 0.3296, 0.997, 0.0152], ["N", 0.1661, 0.1688, 0.0166], ["N", 0.3295, 0.4997, 0.0166], ["N", 0.4951, 0.8311, 0.013], ["N", 0.4982, 0.3346, 0.0152], ["N", 0.6682, 0.6651, 0.0141], ["N", 0.8288, 0.9981, 0.0141], ["N", 0.6635, 0.1635, 0.0148], ["N", 0.8299, 0.5007, 0.0145], ["N", 0.9977, 0.8327, 0.0119], ["N", 0.9943, 0.3262, 0.014], ["Ga", 0.1664, 0.6669, 0.0585], ["Ga", 0.3323, 0.9988, 0.0585], ["Ga", 0.1668, 0.1675, 0.0593], ["Ga", 0.3323, 0.4998, 0.0592], ["Ga", 0.4976, 0.8331, 0.0585], ["Ga", 0.5001, 0.3334, 0.0589], ["Ga", 0.6681, 0.6652, 0.0587], ["Ga", 0.8346, 0.002, 0.0586], ["Ga", 0.6668, 0.1662, 0.0582], ["Ga", 0.833, 0.5008, 0.058], ["Ga", 0.9998, 0.8327, 0.0568], ["Ga", 0.9992, 0.3321, 0.0579], ["N", 0.0, 0.5, 0.0725], ["N", 0.1667, 0.8333, 0.0725], ["N", 0.0, 0.0, 0.0725], ["N", 0.1667, 0.3333, 0.0725], ["N", 0.3333, 0.6667, 0.0725], ["N", 0.3333, 0.1667, 0.0725], ["N", 0.5, 0.5, 0.0725], ["N", 0.6667, 0.8333, 0.0725], ["N", 0.5, 0.0, 0.0725], ["N", 0.6667, 0.3333, 0.0725], ["N", 0.8333, 0.6667, 0.0725], ["N", 0.8333, 0.1667, 0.0725], ["Ga", 0.0, 0.5, 0.1164], ["Ga", 0.1667, 0.8333, 0.1164], ["Ga", 0.0, 0.0, 0.1164], ["Ga", 0.1667, 0.3333, 0.1164], ["Ga", 0.3333, 0.6667, 0.1164], ["Ga", 0.3333, 0.1667, 0.1164], ["Ga", 0.5, 0.5, 0.1164], ["Ga", 0.6667, 0.8333, 0.1164], ["Ga", 0.5, 0.0, 0.1164], ["Ga", 0.6667, 0.3333, 0.1164], ["Ga", 0.8333, 0.6667, 0.1164], ["Ga", 0.8333, 0.1667, 0.1164], ["N", 0.1667, 0.6667, 0.1307], ["N", 0.3333, 1.0, 0.1307], ["N", 0.1667, 0.1667, 0.1307], ["N", 0.3333, 0.5, 0.1307], ["N", 0.5, 0.8333, 0.1307], ["N", 0.5, 0.3333, 0.1307], ["N", 0.6667, 0.6667, 0.1307], ["N", 0.8333, 1.0, 0.1307], ["N", 0.6667, 0.1667, 0.1307], ["N", 0.8333, 0.5, 0.1307], ["N", 0.0, 0.8333, 0.1307], ["N", 1.0, 0.3333, 0.1307], ["Ga", 0.1667, 0.6667, 0.1746], ["Ga", 0.3333, 1.0, 0.1746], ["Ga", 0.1667, 0.1667, 0.1746], ["Ga", 0.3333, 0.5, 0.1746], ["Ga", 0.5, 0.8333, 0.1746], ["Ga", 0.5, 0.3333, 0.1746], ["Ga", 0.6667, 0.6667, 0.1746], ["Ga", 0.8333, 1.0, 0.1746], ["Ga", 0.6667, 0.1667, 0.1746], ["Ga", 0.8333, 0.5, 0.1746], ["Ga", 0.0, 0.8333, 0.1746], ["Ga", 1.0, 0.3333, 0.1746], ["N", 0.0, 0.5, 0.1889], ["N", 0.1667, 0.8333, 0.1889], ["N", 0.0, 0.0, 0.1889], ["N", 0.1667, 0.3333, 0.1889], ["N", 0.3333, 0.6667, 0.1889], ["N", 0.3333, 0.1667, 0.1889], ["N", 0.5, 0.5, 0.1889], ["N", 0.6667, 0.8333, 0.1889], ["N", 0.5, 0.0, 0.1889], ["N", 0.6667, 0.3333, 0.1889], ["N", 0.8333, 0.6667, 0.1889], ["N", 0.8333, 0.1667, 0.1889], ["Ga", 0.0, 0.5, 0.2328], ["Ga", 0.1667, 0.8333, 0.2328], ["Ga", 0.0, 0.0, 0.2328], ["Ga", 0.1667, 0.3333, 0.2328], ["Ga", 0.3333, 0.6667, 0.2328], ["Ga", 0.3333, 0.1667, 0.2328], ["Ga", 0.5, 0.5, 0.2328], ["Ga", 0.6667, 0.8333, 0.2328], ["Ga", 0.5, 0.0, 0.2328], ["Ga", 0.6667, 0.3333, 0.2328], ["Ga", 0.8333, 0.6667, 0.2328], ["Ga", 0.8333, 0.1667, 0.2328], ["N", 0.1667, 0.6667, 0.2471], ["N", 0.3333, 1.0, 0.2471], ["N", 0.1667, 0.1667, 0.2471], ["N", 0.3333, 0.5, 0.2471], ["N", 0.5, 0.8333, 0.2471], ["N", 0.5, 0.3333, 0.2471], ["N", 0.6667, 0.6667, 0.2471], ["N", 0.8333, 1.0, 0.2471], ["N", 0.6667, 0.1667, 0.2471], ["N", 0.8333, 0.5, 0.2471], ["N", 0.0, 0.8333, 0.2471], ["N", 1.0, 0.3333, 0.2471], ["H", 0.3333, 1.0, 0.27], ["H", 0.1667, 0.1667, 0.27], ["H", 0.3333, 0.5, 0.27], ["H", 0.5, 0.8333, 0.27], ["H", 0.6667, 0.6667, 0.27], ["H", 0.6667, 0.1667, 0.27], ["H", 0.8333, 0.5, 0.27], ["H", 0.0, 0.8333, 0.27], ["H", 1.0, 0.3333, 0.27], ["O", 0.3496, 0.9829, 0.9059], ["B", 0.3212, 0.5083, 0.9506], ["O", 0.604, 0.6732, 0.7051], ["O", 0.4219, 0.9225, 0.6663], ["O", 0.6576, 0.4531, 0.7226], ["O", 0.9171, 0.883, 0.7235], ["O", 0.8947, 0.0238, 0.9054], ["O", 0.9887, 0.487, 0.9619], ["O", 0.6207, 0.5173, 0.8708], ["O", 0.0973, 0.9959, 0.9114], ["O", 0.1923, 0.4128, 0.6705], ["O", 0.6483, 0.3072, 0.9606], ["Hf", 0.3751, 0.0117, 0.7595], ["Hf", 0.7639, 0.6201, 0.9124], ["Hf", 0.1751, 0.1802, 0.9368], ["O", 0.1749, 0.2715, 0.8969], ["O", 0.0041, 0.3333, 0.7523], ["O", 0.8823, 0.8024, 0.8912], ["B", 0.7211, 0.0343, 0.6814], ["B", 0.9641, 0.95, 0.8941], ["O", 0.8486, 0.3108, 0.7913], ["Hf", 0.287, 0.9848, 0.6898], ["O", 0.5703, 0.4715, 0.82], ["Hf", 0.5323, 0.5681, 0.782], ["O", 0.5659, 0.8775, 0.9153], ["O", 0.2517, 0.6906, 0.8977], ["Hf", 0.2389, 0.0394, 0.8777], ["Hf", 0.0087, 0.2181, 0.8708], ["B", 0.5683, 0.9436, 0.7246], ["O", 0.1209, 0.7913, 0.6696], ["Hf", 0.021, 0.9606, 0.7646], ["O", 0.3489, 0.219, 0.8518], ["B", 0.5131, 0.8233, 0.8173], ["O", 0.6429, 0.1881, 0.9084], ["O", 0.6097, 0.2462, 0.8411], ["O", 0.3183, 0.4518, 0.8491], ["O", 0.6849, 0.0427, 0.7102], ["O", 0.3693, 0.505, 0.9198], ["O", 0.4353, 0.1236, 0.7193], ["Hf", 0.4018, 0.5398, 0.7007], ["O", 0.8145, 0.6486, 0.955], ["O", 0.0831, 0.4392, 0.8651], ["O", 0.3662, 0.1593, 0.6654], ["O", 0.2734, 0.787, 0.7738], ["B", 0.9935, 0.7005, 0.6842], ["O", 0.1023, 0.2552, 0.8313], ["O", 0.9297, 0.9677, 0.8014], ["O", 0.7157, 0.6725, 0.7631], ["O", 0.5168, 0.7101, 0.8069], ["O", 0.4564, 0.3457, 0.775], ["B", 0.9929, 0.9539, 0.6969], ["B", 0.9596, 0.1932, 0.7538], ["O", 0.2329, 0.0878, 0.7642], ["B", 0.0293, 0.5048, 0.8478], ["O", 0.9873, 0.6674, 0.7143], ["O", 0.4731, 0.9994, 0.9585], ["B", 0.6589, 0.5594, 0.8416], ["Hf", 0.5178, 0.3153, 0.695], ["O", 0.7735, 0.6812, 0.8343], ["O", 0.342, 0.3338, 0.7133], ["O", 0.1976, 0.5536, 0.7096], ["Hf", 0.1452, 0.6637, 0.7386], ["Hf", 0.2185, 0.8161, 0.8143], ["O", 0.0099, 0.5359, 0.7687], ["B", 0.5103, 0.5478, 0.9326], ["O", 0.1878, 0.8092, 0.959], ["Hf", 0.7564, 0.6545, 0.7202], ["O", 0.2382, 0.8711, 0.7277], ["B", 0.2287, 0.3644, 0.8246], ["B", 0.4751, 0.8313, 0.6777], ["O", 0.1357, 0.6223, 0.8344], ["Hf", 0.2791, 0.3035, 0.7551], ["Hf", 0.837, 0.3617, 0.9379], ["O", 0.4689, 0.8272, 0.71], ["O", 0.4982, 0.697, 0.878], ["Hf", 0.3264, 0.8162, 0.932], ["O", 0.9157, 0.2842, 0.9084], ["O", 0.9266, 0.9459, 0.6708], ["O", 0.0515, 0.8265, 0.7947], ["O", 0.6162, 0.9576, 0.8142], ["O", 0.6307, 0.9044, 0.6668], ["O", 0.3942, 0.5301, 0.7481], ["O", 0.7902, 0.1531, 0.9568], ["Hf", 0.4791, 0.1612, 0.9348], ["O", 0.3141, 0.6331, 0.9583], ["O", 0.5564, 0.4576, 0.9227], ["Hf", 0.7495, 0.0719, 0.9142], ["O", 0.2112, 0.3717, 0.9601], ["O", 0.659, 0.3206, 0.6684], ["O", 0.7923, 0.1392, 0.8658], ["O", 0.0301, 0.502, 0.6701], ["O", 0.1377, 0.8709, 0.8514], ["O", 0.3911, 0.7981, 0.8334], ["Hf", 0.6946, 0.1105, 0.785], ["Hf", 0.4744, 0.2426, 0.8122], ["O", 0.0193, 0.0796, 0.9636], ["O", 0.8312, 0.0899, 0.7601], ["O", 0.3612, 0.2153, 0.908], ["O", 0.8271, 0.1439, 0.6684], ["O", 0.8949, 0.4657, 0.8459], ["O", 0.5578, 0.1781, 0.7791], ["O", 0.4815, 0.4581, 0.6688], ["O", 0.8108, 0.4678, 0.9038], ["O", 0.4031, 0.6897, 0.6667], ["O", 0.5447, 0.9692, 0.7533], ["B", 0.1316, 0.4855, 0.6825], ["O", 0.346, 0.0221, 0.8083], ["Hf", 0.2988, 0.6262, 0.8618], ["Hf", 0.4048, 0.3864, 0.8827], ["Hf", 0.7573, 0.3024, 0.8694], ["O", 0.614, 0.6936, 0.923], ["O", 0.0202, 0.0192, 0.8637], ["O", 0.064, 0.1607, 0.751], ["Hf", 0.952, 0.8547, 0.8319], ["B", 0.5587, 0.7571, 0.9038], ["O", 0.8645, 0.6635, 0.6722], ["B", 0.9489, 0.3944, 0.7716], ["O", 0.3263, 0.1681, 0.9623], ["O", 0.467, 0.5375, 0.9638], ["O", 0.1329, 0.0223, 0.6996], ["O", 0.2777, 0.4019, 0.7968]]}, "structure_after_r2scan": {"lattice_angstrom": [[9.567, 5.524, 0.0], [-9.567, 5.524, 0.0], [0.0, 0.0, 44.631]], "sites_fractional": [["Ga", 1.0, 0.4972, 0.629], ["Ga", 0.161, 0.8259, 0.6273], ["Ga", 0.994, 0.9974, 0.6306], ["Ga", 0.1691, 0.3432, 0.6308], ["Ga", 0.3411, 0.6693, 0.6275], ["Ga", 0.3353, 0.17, 0.6263], ["Ga", 0.5006, 0.4965, 0.6287], ["Ga", 0.6651, 0.8414, 0.6282], ["Ga", 0.4921, 0.9959, 0.6266], ["Ga", 0.666, 0.331, 0.6282], ["Ga", 0.8366, 0.6674, 0.6309], ["Ga", 0.8323, 0.1649, 0.6273], ["N", 0.1695, 0.6643, 0.6145], ["N", 0.325, 0.9959, 0.6132], ["N", 0.1631, 0.1699, 0.6172], ["N", 0.3363, 0.501, 0.6139], ["N", 0.5, 0.8346, 0.6117], ["N", 0.5018, 0.3343, 0.6123], ["N", 0.6693, 0.671, 0.6174], ["N", 0.8335, 0.9989, 0.6132], ["N", 0.6628, 0.1619, 0.614], ["N", 0.8358, 0.5015, 0.6149], ["N", 0.9987, 0.8335, 0.6146], ["N", 0.9999, 0.3323, 0.6144], ["Ga", 0.1674, 0.6663, 0.5706], ["Ga", 0.3321, 0.9991, 0.5699], ["Ga", 0.1652, 0.1673, 0.5717], ["Ga", 0.3337, 0.4998, 0.5706], ["Ga", 0.5001, 0.8334, 0.5694], ["Ga", 0.5007, 0.3339, 0.5698], ["Ga", 0.6675, 0.6675, 0.5718], ["Ga", 0.8334, 0.9996, 0.5703], ["Ga", 0.6661, 0.1661, 0.5705], ["Ga", 0.8339, 0.5005, 0.5711], ["Ga", 0.9994, 0.8335, 0.5709], ["Ga", 0.0005, 0.3334, 0.5708], ["N", 0.0, 0.5, 0.5561], ["N", 0.1667, 0.8333, 0.5561], ["N", 0.0, 0.0, 0.5561], ["N", 0.1667, 0.3333, 0.5561], ["N", 0.3333, 0.6667, 0.5561], ["N", 0.3333, 0.1667, 0.5561], ["N", 0.5, 0.5, 0.5561], ["N", 0.6667, 0.8333, 0.5561], ["N", 0.5, 0.0, 0.5561], ["N", 0.6667, 0.3333, 0.5561], ["N", 0.8333, 0.6667, 0.5561], ["N", 0.8333, 0.1667, 0.5561], ["Ga", 0.0, 0.5, 0.5123], ["Ga", 0.1667, 0.8333, 0.5123], ["Ga", 0.0, 0.0, 0.5123], ["Ga", 0.1667, 0.3333, 0.5123], ["Ga", 0.3333, 0.6667, 0.5123], ["Ga", 0.3333, 0.1667, 0.5123], ["Ga", 0.5, 0.5, 0.5123], ["Ga", 0.6667, 0.8333, 0.5123], ["Ga", 0.5, 0.0, 0.5123], ["Ga", 0.6667, 0.3333, 0.5123], ["Ga", 0.8333, 0.6667, 0.5123], ["Ga", 0.8333, 0.1667, 0.5123], ["N", 0.1667, 0.6667, 0.4979], ["N", 0.3333, 1.0, 0.4979], ["N", 0.1667, 0.1667, 0.4979], ["N", 0.3333, 0.5, 0.4979], ["N", 0.5, 0.8333, 0.4979], ["N", 0.5, 0.3333, 0.4979], ["N", 0.6667, 0.6667, 0.4979], ["N", 0.8333, 1.0, 0.4979], ["N", 0.6667, 0.1667, 0.4979], ["N", 0.8333, 0.5, 0.4979], ["N", 0.0, 0.8333, 0.4979], ["N", 1.0, 0.3333, 0.4979], ["Ga", 0.1667, 0.6667, 0.4541], ["Ga", 0.3333, 1.0, 0.4541], ["Ga", 0.1667, 0.1667, 0.4541], ["Ga", 0.3333, 0.5, 0.4541], ["Ga", 0.5, 0.8333, 0.4541], ["Ga", 0.5, 0.3333, 0.4541], ["Ga", 0.6667, 0.6667, 0.4541], ["Ga", 0.8333, 1.0, 0.4541], ["Ga", 0.6667, 0.1667, 0.4541], ["Ga", 0.8333, 0.5, 0.4541], ["Ga", 0.0, 0.8333, 0.4541], ["Ga", 1.0, 0.3333, 0.4541], ["N", 0.0, 0.5, 0.4397], ["N", 0.1667, 0.8333, 0.4397], ["N", 0.0, 0.0, 0.4397], ["N", 0.1667, 0.3333, 0.4397], ["N", 0.3333, 0.6667, 0.4397], ["N", 0.3333, 0.1667, 0.4397], ["N", 0.5, 0.5, 0.4397], ["N", 0.6667, 0.8333, 0.4397], ["N", 0.5, 0.0, 0.4397], ["N", 0.6667, 0.3333, 0.4397], ["N", 0.8333, 0.6667, 0.4397], ["N", 0.8333, 0.1667, 0.4397], ["Ga", 0.0, 0.5, 0.3959], ["Ga", 0.1667, 0.8333, 0.3959], ["Ga", 0.0, 0.0, 0.3959], ["Ga", 0.1667, 0.3333, 0.3959], ["Ga", 0.3333, 0.6667, 0.3959], ["Ga", 0.3333, 0.1667, 0.3959], ["Ga", 0.5, 0.5, 0.3959], ["Ga", 0.6667, 0.8333, 0.3959], ["Ga", 0.5, 0.0, 0.3959], ["Ga", 0.6667, 0.3333, 0.3959], ["Ga", 0.8333, 0.6667, 0.3959], ["Ga", 0.8333, 0.1667, 0.3959], ["N", 0.1667, 0.6667, 0.3815], ["N", 0.3333, 1.0, 0.3815], ["N", 0.1667, 0.1667, 0.3815], ["N", 0.3333, 0.5, 0.3815], ["N", 0.5, 0.8333, 0.3815], ["N", 0.5, 0.3333, 0.3815], ["N", 0.6667, 0.6667, 0.3815], ["N", 0.8333, 1.0, 0.3815], ["N", 0.6667, 0.1667, 0.3815], ["N", 0.8333, 0.5, 0.3815], ["N", 0.0, 0.8333, 0.3815], ["N", 1.0, 0.3333, 0.3815], ["H", 0.3333, 1.0, 0.3587], ["H", 0.1667, 0.1667, 0.3587], ["H", 0.3333, 0.5, 0.3587], ["H", 0.5, 0.8333, 0.3587], ["H", 0.6667, 0.6667, 0.3587], ["H", 0.6667, 0.1667, 0.3587], ["H", 0.8333, 0.5, 0.3587], ["H", 0.0, 0.8333, 0.3587], ["H", 1.0, 0.3333, 0.3587], ["Ga", 0.0027, 0.5016, 0.0018], ["Ga", 0.1689, 0.8318, 0.9979], ["Ga", 0.0052, 0.0065, 0.9994], ["Ga", 0.169, 0.3354, 0.0003], ["Ga", 0.3281, 0.6613, 0.0001], ["Ga", 0.3334, 0.1664, 0.0026], ["Ga", 0.4989, 0.5016, 0.0025], ["Ga", 0.6664, 0.8313, 0.0063], ["Ga", 0.4995, 0.003, 0.9998], ["Ga", 0.6673, 0.334, 0.0011], ["Ga", 0.8367, 0.6654, 0.9959], ["Ga", 0.8311, 0.165, 0.9972], ["N", 0.1685, 0.668, 0.0154], ["N", 0.3328, 0.9987, 0.0149], ["N", 0.1701, 0.1712, 0.0159], ["N", 0.3326, 0.5011, 0.0163], ["N", 0.4981, 0.8324, 0.0131], ["N", 0.5019, 0.3362, 0.0149], ["N", 0.6714, 0.667, 0.0142], ["N", 0.8327, 0.0004, 0.0135], ["N", 0.6672, 0.1654, 0.0145], ["N", 0.8334, 0.5017, 0.0145], ["N", 0.0014, 0.8349, 0.0119], ["N", 0.9985, 0.3283, 0.0137], ["Ga", 0.1669, 0.6673, 0.0583], ["Ga", 0.3325, 0.999, 0.0582], ["Ga", 0.1673, 0.1679, 0.0587], ["Ga", 0.3323, 0.4998, 0.059], ["Ga", 0.4979, 0.8332, 0.0584], ["Ga", 0.5004, 0.3334, 0.0585], ["Ga", 0.6684, 0.6655, 0.0586], ["Ga", 0.8352, 0.0024, 0.0582], ["Ga", 0.6671, 0.1665, 0.0579], ["Ga", 0.8333, 0.5008, 0.0579], ["Ga", 0.0004, 0.8331, 0.0566], ["Ga", 0.9998, 0.3322, 0.0576], ["N", 0.0, 0.5, 0.0725], ["N", 0.1667, 0.8333, 0.0725], ["N", 0.0, 0.0, 0.0725], ["N", 0.1667, 0.3333, 0.0725], ["N", 0.3333, 0.6667, 0.0725], ["N", 0.3333, 0.1667, 0.0725], ["N", 0.5, 0.5, 0.0725], ["N", 0.6667, 0.8333, 0.0725], ["N", 0.5, 0.0, 0.0725], ["N", 0.6667, 0.3333, 0.0725], ["N", 0.8333, 0.6667, 0.0725], ["N", 0.8333, 0.1667, 0.0725], ["Ga", 0.0, 0.5, 0.1164], ["Ga", 0.1667, 0.8333, 0.1164], ["Ga", 0.0, 0.0, 0.1164], ["Ga", 0.1667, 0.3333, 0.1164], ["Ga", 0.3333, 0.6667, 0.1164], ["Ga", 0.3333, 0.1667, 0.1164], ["Ga", 0.5, 0.5, 0.1164], ["Ga", 0.6667, 0.8333, 0.1164], ["Ga", 0.5, 0.0, 0.1164], ["Ga", 0.6667, 0.3333, 0.1164], ["Ga", 0.8333, 0.6667, 0.1164], ["Ga", 0.8333, 0.1667, 0.1164], ["N", 0.1667, 0.6667, 0.1307], ["N", 0.3333, 1.0, 0.1307], ["N", 0.1667, 0.1667, 0.1307], ["N", 0.3333, 0.5, 0.1307], ["N", 0.5, 0.8333, 0.1307], ["N", 0.5, 0.3333, 0.1307], ["N", 0.6667, 0.6667, 0.1307], ["N", 0.8333, 1.0, 0.1307], ["N", 0.6667, 0.1667, 0.1307], ["N", 0.8333, 0.5, 0.1307], ["N", 0.0, 0.8333, 0.1307], ["N", 1.0, 0.3333, 0.1307], ["Ga", 0.1667, 0.6667, 0.1746], ["Ga", 0.3333, 1.0, 0.1746], ["Ga", 0.1667, 0.1667, 0.1746], ["Ga", 0.3333, 0.5, 0.1746], ["Ga", 0.5, 0.8333, 0.1746], ["Ga", 0.5, 0.3333, 0.1746], ["Ga", 0.6667, 0.6667, 0.1746], ["Ga", 0.8333, 1.0, 0.1746], ["Ga", 0.6667, 0.1667, 0.1746], ["Ga", 0.8333, 0.5, 0.1746], ["Ga", 0.0, 0.8333, 0.1746], ["Ga", 1.0, 0.3333, 0.1746], ["N", 0.0, 0.5, 0.1889], ["N", 0.1667, 0.8333, 0.1889], ["N", 0.0, 0.0, 0.1889], ["N", 0.1667, 0.3333, 0.1889], ["N", 0.3333, 0.6667, 0.1889], ["N", 0.3333, 0.1667, 0.1889], ["N", 0.5, 0.5, 0.1889], ["N", 0.6667, 0.8333, 0.1889], ["N", 0.5, 0.0, 0.1889], ["N", 0.6667, 0.3333, 0.1889], ["N", 0.8333, 0.6667, 0.1889], ["N", 0.8333, 0.1667, 0.1889], ["Ga", 0.0, 0.5, 0.2328], ["Ga", 0.1667, 0.8333, 0.2328], ["Ga", 0.0, 0.0, 0.2328], ["Ga", 0.1667, 0.3333, 0.2328], ["Ga", 0.3333, 0.6667, 0.2328], ["Ga", 0.3333, 0.1667, 0.2328], ["Ga", 0.5, 0.5, 0.2328], ["Ga", 0.6667, 0.8333, 0.2328], ["Ga", 0.5, 0.0, 0.2328], ["Ga", 0.6667, 0.3333, 0.2328], ["Ga", 0.8333, 0.6667, 0.2328], ["Ga", 0.8333, 0.1667, 0.2328], ["N", 0.1667, 0.6667, 0.2471], ["N", 0.3333, 1.0, 0.2471], ["N", 0.1667, 0.1667, 0.2471], ["N", 0.3333, 0.5, 0.2471], ["N", 0.5, 0.8333, 0.2471], ["N", 0.5, 0.3333, 0.2471], ["N", 0.6667, 0.6667, 0.2471], ["N", 0.8333, 1.0, 0.2471], ["N", 0.6667, 0.1667, 0.2471], ["N", 0.8333, 0.5, 0.2471], ["N", 0.0, 0.8333, 0.2471], ["N", 1.0, 0.3333, 0.2471], ["H", 0.3333, 1.0, 0.27], ["H", 0.1667, 0.1667, 0.27], ["H", 0.3333, 0.5, 0.27], ["H", 0.5, 0.8333, 0.27], ["H", 0.6667, 0.6667, 0.27], ["H", 0.6667, 0.1667, 0.27], ["H", 0.8333, 0.5, 0.27], ["H", 0.0, 0.8333, 0.27], ["H", 1.0, 0.3333, 0.27], ["O", 0.362, 0.9878, 0.9054], ["B", 0.3305, 0.5133, 0.95], ["O", 0.61, 0.6814, 0.7032], ["O", 0.4245, 0.93, 0.6658], ["O", 0.6654, 0.46, 0.7209], ["O", 0.9286, 0.8801, 0.7214], ["O", 0.9207, 0.0453, 0.9032], ["O", 0.0016, 0.4966, 0.9619], ["O", 0.6435, 0.5298, 0.87], ["O", 0.1151, 0.0047, 0.9097], ["O", 0.1966, 0.4208, 0.6705], ["O", 0.6587, 0.3124, 0.96], ["Hf", 0.4004, 0.0263, 0.7598], ["Hf", 0.7774, 0.6305, 0.9125], ["Hf", 0.1874, 0.1828, 0.9359], ["O", 0.196, 0.2782, 0.8958], ["O", 0.0577, 0.3409, 0.7596], ["O", 0.8933, 0.8143, 0.8936], ["B", 0.733, 0.0375, 0.6813], ["B", 0.9809, 0.9596, 0.8928], ["O", 0.881, 0.3277, 0.7925], ["Hf", 0.2913, 0.99, 0.6912], ["O", 0.5975, 0.49, 0.8188], ["Hf", 0.5416, 0.582, 0.7823], ["O", 0.5906, 0.8943, 0.9145], ["O", 0.2698, 0.7007, 0.8971], ["Hf", 0.2561, 0.05, 0.8761], ["Hf", 0.0311, 0.2302, 0.8698], ["B", 0.5863, 0.956, 0.7253], ["O", 0.1297, 0.7965, 0.6707], ["Hf", 0.0688, 0.9641, 0.7585], ["O", 0.3745, 0.2316, 0.851], ["B", 0.5428, 0.8439, 0.819], ["O", 0.6581, 0.1982, 0.9071], ["O", 0.6405, 0.2656, 0.8375], ["O", 0.3453, 0.466, 0.8497], ["O", 0.7075, 0.0429, 0.7109], ["O", 0.3814, 0.5163, 0.9192], ["O", 0.4491, 0.1246, 0.7184], ["Hf", 0.4074, 0.5465, 0.7008], ["O", 0.8222, 0.6494, 0.9555], ["O", 0.1106, 0.4498, 0.8644], ["O", 0.3658, 0.1582, 0.6658], ["O", 0.3087, 0.8053, 0.7721], ["B", 0.0013, 0.6996, 0.6849], ["O", 0.132, 0.2662, 0.8311], ["O", 0.9689, 0.9741, 0.7946], ["O", 0.7206, 0.6781, 0.7618], ["O", 0.5444, 0.7295, 0.809], ["O", 0.469, 0.3657, 0.7747], ["B", 0.9978, 0.9564, 0.6954], ["B", 0.986, 0.1957, 0.7559], ["O", 0.2687, 0.1171, 0.765], ["B", 0.0582, 0.519, 0.8479], ["O", 0.9986, 0.6651, 0.7145], ["O", 0.4826, 0.0008, 0.9583], ["B", 0.6847, 0.5759, 0.8408], ["Hf", 0.5218, 0.3194, 0.6953], ["O", 0.8021, 0.6975, 0.8342], ["O", 0.3502, 0.3425, 0.7147], ["O", 0.2031, 0.5648, 0.7092], ["Hf", 0.1632, 0.68, 0.7394], ["Hf", 0.2507, 0.8279, 0.8135], ["O", 0.0478, 0.5451, 0.7695], ["B", 0.5213, 0.5578, 0.9326], ["O", 0.193, 0.8147, 0.9583], ["Hf", 0.7599, 0.6611, 0.7195], ["O", 0.2173, 0.8923, 0.733], ["B", 0.2551, 0.3827, 0.8254], ["B", 0.4796, 0.8429, 0.6779], ["O", 0.1656, 0.6338, 0.8336], ["Hf", 0.2847, 0.3187, 0.7564], ["Hf", 0.8511, 0.3731, 0.9374], ["O", 0.4734, 0.8486, 0.7106], ["O", 0.5249, 0.7109, 0.8784], ["Hf", 0.3339, 0.8216, 0.9321], ["O", 0.9335, 0.2998, 0.908], ["O", 0.9291, 0.9456, 0.6694], ["O", 0.0829, 0.8268, 0.7919], ["O", 0.6437, 0.9782, 0.8148], ["O", 0.6336, 0.9119, 0.6664], ["O", 0.4045, 0.5467, 0.7476], ["O", 0.8038, 0.1633, 0.9559], ["Hf", 0.4927, 0.1639, 0.9339], ["O", 0.3226, 0.6381, 0.9581], ["O", 0.5682, 0.469, 0.9219], ["Hf", 0.7705, 0.0874, 0.9126], ["O", 0.2202, 0.375, 0.9591], ["O", 0.6585, 0.3227, 0.6678], ["O", 0.8173, 0.1605, 0.8644], ["O", 0.0339, 0.5087, 0.6697], ["O", 0.1649, 0.8859, 0.8486], ["O", 0.4202, 0.8185, 0.835], ["Hf", 0.7181, 0.1332, 0.786], ["Hf", 0.4972, 0.2622, 0.8104], ["O", 0.0292, 0.0792, 0.9623], ["O", 0.8514, 0.1106, 0.7608], ["O", 0.3801, 0.2225, 0.9073], ["O", 0.8361, 0.1474, 0.6676], ["O", 0.9247, 0.4835, 0.8466], ["O", 0.5825, 0.2017, 0.7771], ["O", 0.4816, 0.4592, 0.6687], ["O", 0.8254, 0.4794, 0.9036], ["O", 0.4072, 0.6995, 0.6676], ["O", 0.5706, 0.9873, 0.754], ["B", 0.136, 0.4938, 0.6825], ["O", 0.3749, 0.0355, 0.8071], ["Hf", 0.3272, 0.6412, 0.8621], ["Hf", 0.4262, 0.3961, 0.8827], ["Hf", 0.7774, 0.3202, 0.8684], ["O", 0.6268, 0.7046, 0.925], ["O", 0.0362, 0.021, 0.8616], ["O", 0.0768, 0.1521, 0.7471], ["Hf", 0.9809, 0.8667, 0.827], ["B", 0.5804, 0.7711, 0.9045], ["O", 0.8736, 0.6645, 0.6723], ["B", 0.9921, 0.4055, 0.7748], ["O", 0.3372, 0.1705, 0.9614], ["O", 0.4739, 0.5403, 0.9636], ["O", 0.1383, 0.034, 0.6982], ["O", 0.3024, 0.4304, 0.7979]]}, "definitions": "The barrier for holes is the channel's valence edge less the insulator's, and that for electrons is the insulator's conduction edge less the channel's. By our own rule, the glass's valence edge passes over one filled level for every 20 anions, which in oxides usually puts it 0.2 to 0.7 eV under the highest, and with nitrogen can put it further. Its conduction edge passes over up to as many empty levels that are spread over fewer than ten atoms.", "run_times": ["r²SCAN and HSE06 on the channel's crystal (4 atoms): 11 s on 16 vCPUs (Intel Xeon).", "melt, quench and vibrations of the glass with PET-MAD, 6 runs (112 atoms): 1,293 to 2,456 s each on 4 vCPUs (AMD EPYC, Intel Xeon).", "r²SCAN relaxation of the glass in the DFT code, 6 runs (112 atoms): 254 to 1,064 s each on 16 vCPUs (AMD EPYC, Intel Xeon).", "levels of the glass in the DFT code, once with HSE06 and twice with dielectric-dependent PBE0, 6 runs (112 atoms): 406 to 943 s each on 16 vCPUs (AMD EPYC, Intel Xeon).", "melt and quench of the insulator on the channel with PET-MAD, 10 runs (289 atoms): 591 to 1,967 s each on 16 vCPUs (AMD EPYC, Intel Xeon).", "r²SCAN relaxation of the stack in the DFT code, 10 runs (379 atoms): 438 to 1,733 s each on 16 vCPUs (Intel Xeon)."]}